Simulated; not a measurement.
{"formula": "Nb8V2W", "space_group": "C2/m", "property": "magnetic ground state among collinear orders", "method": {"name": "r²SCAN", "program": "dft", "known_error": "On metals of V to Ni other than oxides and halides in our tests, it told rightly whether a magnet has a net moment or is an antiferromagnet in 82 of 96, made strong magnets' net moments 14% too large on average, and gave moments to 13 of 22 that have no magnetic order. Its competing phases and elements may have used any of our builds. Put on one zero, their energies agreed within 0.13 meV per atom in nine of ten, but about one magnetic run in fifty ended in another state."}, "notes": ["The moments are spins alone, and a site's is that within a sphere whose radius is about 0.4 of its atom's shortest bond.", "A label such as Nb1 counts that element's sites, in the structure's order.", "The values with spin–orbit coupling rest on a further run, with no atom moved and the spins started along c. All the others leave it out.", "Plain r²SCAN's moments in the antiferromagnetic metals that we tested were about right where the measured ones are large, but 1 to 2 μB too high where those are about 2 μB or less. Plain r²SCAN also gives moments, small or large, to many metals that have no magnetic order."], "caution": "Some of these results are doubtful; see the notes after them.", "structure": {"cell": {"a": 15.343, "b": 4.539, "c": 5.415, "beta": 89.65}, "sites": [["Nb", "4i", 0.0933, 0, 0.4462], ["Nb", "4i", 0.1828, 0, 0.9035], ["Nb", "4i", 0.3609, 0, 0.8149], ["Nb", "4i", 0.4541, 0, 0.2674], ["V", "4i", 0.2725, 0, 0.3687], ["W", "2a", 0, 0, 0]], "relaxed_in": "r²SCAN", "starting_structure": "a calculated one from the Alexandria database"}, "values": {"magnetic_order": "antiferromagnetic", "kind_of_order_is_decided_in_this_method": true, "net_moment_μB_per_formula_unit": 0.0, "site_moments_μB": {"Nb1": [0.15, -0.15], "Nb2": [0.04, -0.04], "Nb3": [0.08, -0.08], "Nb4": [0.07, -0.07], "V": [1.45, -1.45], "W": [0.06, -0.06]}, "with_spin_orbit": {"sizes_of_spin_moments_μB": {"Nb": 0.09, "V": 1.45}}, "without_it_on_the_same_k_points": {"sizes_of_spin_moments_μB": {"Nb": {"from": 0.05, "to": 0.15}, "V": 1.45}}, "list_of_orders": [{"order": "the ground state's order (spins opposed in all of the V–V pairs at 2.75 Å, none at 4.65 Å, all at 7.15 Å and none at 7.17 Å)", "energy_meV_per_magnetic_atom": -6.2}, {"order": "spins opposed in half of the V–V pairs at 2.75 Å, half at 4.65 Å, all at 7.15 Å and half at 7.17 Å", "energy_meV_per_magnetic_atom": -2.1}, {"order": "parallel spins", "energy_meV_per_magnetic_atom": 0}, {"order": "spins opposed in none of the V–V pairs at 2.75 Å, none at 4.65 Å, half at 7.15 Å and none at 7.17 Å", "energy_meV_per_magnetic_atom": 10.1}]}, "ground_state": {"method": "r²SCAN", "program": "dft", "energy_above_hull_meV_per_atom": 53}, "notes_on_the_results": {"notes": ["By their coarse meshes of k-points, the list's energies can be several meV off.", "Spins are opposed in all of the V–V pairs at 2.76 Å. The spins form (001) layers 1.4 to 4.0 Å apart, two up and two down.", "This is the lowest state found from 14 collinear starts. The list's distances and energies, per V, are from rougher runs with fewer k-points, on the structure relaxed from parallel spins. With the two compared states relaxed and with the full k-points, this state lies 11.9 meV per V below parallel spins. The list leaves out further states, from +10.8 up.", "By our own fit to the orders' energies, the couplings compete. So a non-collinear order, which this search leaves out, may be lower."]}}